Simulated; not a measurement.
{"material": "amorphous W₇₀C₃₀", "nominal_atomic_percent": {"C": 30, "W": 70}, "how_its_cells_were_made": "The learned potential PET-MAD-S 1.6 cooled 6 melts of about 100 atoms (starting temperature 4500 K) at 120 K/ps, with its pressure corrected to DFT's, to 45% of their starting temperature, and then to 300 K in a few ps. VASP, in r²SCAN at one k-point, without spin, then relaxed each glass's atoms and volume at 0 K. So fast a quench leaves more disorder than a real glass has, and the composition may really crystallise or unmix.", "cell": "Number 5 of 6. One cell's values scatter about the glass's.", "atoms_in_the_cell": {"C": 30, "W": 70}, "structure": {"method": "A learned potential's quench, relaxed in r²SCAN by VASP.", "cubic_cell_side_angstrom": 10.962, "positions_angstrom": {"C": [[8.48, 8.57, 6.58], [0.45, 9.88, 10.9], [4.82, 9.15, 8.15], [6.24, 0.53, 7.27], [3.19, 10.41, 5.61], [9.01, 2.16, 5.17], [7.41, 10.17, 9.41], [8.72, 8.48, 0.88], [0.08, 2.74, 0.23], [4.07, 1.55, 4.25], [6.61, 5.52, 0.95], [3.43, 8.96, 2.8], [4.78, 5.37, 4.68], [6.04, 7.69, 9.91], [2.93, 3.25, 6.76], [5.83, 3.47, 2.6], [5.89, 3.04, 6.56], [9.46, 9.32, 3.65], [10.27, 10.76, 6.37], [6.02, 1.95, 9.92], [0.8, 1.0, 3.7], [0.98, 7.18, 5.32], [9.68, 5.43, 10.73], [9.76, 4.1, 7.59], [9.66, 3.61, 2.61], [2.71, 7.03, 9.02], [1.5, 6.44, 1.72], [3.69, 4.27, 10.04], [2.9, 0.83, 1.23], [6.3, 10.64, 1.75]], "W": [[3.55, 6.77, 2.92], [8.4, 7.69, 2.76], [4.01, 2.3, 2.33], [5.75, 5.19, 6.72], [1.07, 8.17, 9.82], [9.58, 7.74, 8.12], [2.71, 8.47, 4.93], [4.62, 4.54, 1.1], [7.74, 2.77, 3.35], [8.11, 1.05, 10.17], [2.32, 4.47, 2.67], [3.98, 7.41, 7.34], [1.31, 1.95, 1.82], [5.57, 8.75, 3.05], [0.05, 5.53, 8.99], [2.31, 10.79, 10.39], [0.17, 4.56, 1.31], [2.0, 1.5, 8.27], [7.2, 2.4, 8.08], [0.43, 6.82, 3.41], [5.42, 7.29, 5.15], [4.34, 10.32, 1.23], [2.38, 2.74, 4.71], [2.75, 5.54, 5.3], [8.39, 4.58, 1.19], [2.72, 10.91, 3.44], [5.32, 0.1, 9.04], [6.66, 7.94, 7.82], [9.39, 9.5, 10.22], [1.31, 0.38, 5.79], [10.41, 7.13, 0.71], [3.99, 8.51, 10.01], [7.21, 1.2, 5.6], [6.41, 5.47, 3.21], [8.14, 5.41, 8.21], [10.88, 0.99, 10.13], [10.5, 5.67, 6.1], [5.75, 0.49, 3.61], [8.15, 10.41, 7.54], [6.48, 1.81, 1.24], [6.72, 9.34, 0.15], [4.1, 1.34, 6.32], [5.22, 5.84, 9.34], [5.27, 3.34, 4.63], [7.59, 9.41, 4.88], [4.55, 3.07, 8.3], [9.24, 5.36, 3.68], [9.8, 0.36, 4.43], [9.46, 1.87, 1.38], [10.72, 3.01, 4.34], [1.31, 7.49, 7.31], [9.52, 3.43, 9.77], [3.97, 2.12, 10.66], [9.74, 1.76, 7.21], [0.04, 10.62, 1.85], [1.93, 8.64, 1.39], [2.83, 9.93, 7.71], [5.35, 7.17, 0.96], [5.24, 9.9, 6.24], [6.67, 3.9, 10.25], [10.35, 8.72, 5.53], [7.98, 6.73, 5.69], [2.58, 6.06, 10.94], [1.65, 3.49, 10.07], [8.3, 10.41, 2.17], [2.79, 5.04, 8.12], [7.82, 6.77, 10.56], [8.16, 3.93, 5.94], [0.83, 3.54, 6.92], [0.18, 10.13, 8.09]]}}, "density": {"method": "The volume that VASP's r²SCAN gave after the learned potential's quench.", "known_error": "Against 31 measured amorphous metals it was 3% high on average, and its root-mean-square error in a change was 9%.", "g_per_cm3": 16.7}, "resistivity": {"method": "Calculated by the Kubo–Greenwood formula, in r²SCAN without spin, by our plane-wave PAW DFT code, at 500 eV on a shifted 3×3×3 mesh. The formula's delta function is broadened to a half-width of 0.1 eV at 1/e of its height. The conductivity is averaged over the axes. The structure is VASP's relaxed one, with no thermal motion, so the temperature enters only by the Fermi function. Spin–orbit coupling, localisation beyond the cell, and a real sample's impurities, voids and surfaces are left out.", "known_error": "It narrowly missed our bar on 93 measured amorphous metals with under 40% of Mn, Fe and Co. It was about 10% low on average, and the root-mean-square error of the logarithm was 26% (32% among films), against 53% for one constant. By a split made afterwards, the 71 that are based on transition metals give 21% against 28%, with 83% of clearly different pairs in the right order, where our bar is 85%. All ten that measure over 300 µΩ cm came out at 0.4 to 0.7 of that. Only one of the 93 held nitrogen, and none was a boride or phosphide of an early transition metal.", "cautions": ["Some of these results are doubtful; see the notes after them."], "at_300_k_microohm_cm": 172.0, "at_other_broadenings_microohm_cm": {"0.05 eV": 180.0, "0.2 eV": 164.0, "0.4 eV": 153.0}, "notes_on_the_results": {"cautions": ["In this cell, the program found no broadening at which the conductivity is level at 300 K.", "Among the checked alloys that were calculated at 100 to 200 µΩ cm, one constant did as well as this method (22%), so a small difference from another such alloy may not be real."]}}, "density_of_states": {"method": "Our sums over the same levels, in r²SCAN without spin, by our plane-wave PAW DFT code, each broadened by exp(−x²/s²) with s = 0.15 eV, and counting both spins.", "known_error": "It wasn't checked against measurements. A measured Sommerfeld coefficient is larger than the bare one, by the electrons' coupling to vibrations and spins.", "at_the_fermi_level_per_ev_and_atom": 0.47}, "run_times": ["r²SCAN ground state and Kubo–Greenwood sums in our DFT code (100 atoms): 186 s on 16 vCPUs (AMD EPYC)."]}